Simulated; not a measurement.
{"material": "amorphous Ta₀.₆Sc₀.₄O₂.₁ on 4H-SiC", "family": "amorphous insulators on GaN and silicon carbide", "design": {"channel": "4H-SiC", "host": "Ta", "guest": "Sc", "share": 0.4, "nitrogen": 0}, "what": "band alignment of amorphous Ta₀.₆Sc₀.₄O₂.₁ on 4H-SiC(0001)", "method": "The line-up is the mean of 10 stacks in r²SCAN, and the insulator's edges are the median of 6 vibrating cells in dielectric-dependent PBE0. All were quenched with the learned potential PET-MAD. The channel's edges are HSE06's, with spin–orbit coupling. The code is our DFT code, but for the channel's lattice and spin–orbit shift and the permittivity, which are VASP's. The interfaces are abrupt, with no interlayer. A stack has a gap if r²SCAN gives it over 0.3 eV at its one k-point. The others are averaged in, and the barriers are unsound if they are the majority. The optical permittivity is from r²SCAN in VASP.", "check_against_measurements": {"summary": "Barriers for holes were compared with 18 photoemission values from three groups, mostly of simple oxides on GaN. A change of insulator within one group's values was 0.63 eV off, against 1.03 eV for predicting no change, but among the metal oxides alone it was hardly better than predicting no change. Barriers for electrons failed the same check (1.6 eV off, no better than no change), and oxynitrides, the interface's own dipole and the other properties are unchecked.", "properties": {"barrier for holes": {"bar": "missed, with an error in a change of 0.63 eV, where 0.5 was allowed and predicting no change gives 1.03", "least_change_taken_as_resolved": "0.65 eV"}}, "failed": {"barrier for electrons": "an error in a change of 1.63 eV, against a bar of 0.50 and 1.60 for predicting no change"}}, "known_limit": "Against 12 measured cases on GaN and SiC, ten of this method's conduction edges were within about 0.8 eV, as often high as low. MgO's was about 3 eV too low, and that of an oxide of Al and Ti 1.5 eV too high. So a change in the barrier for electrons between insulators was no better than predicting none.", "caveats": ["By our own rule, a cell is partly crystallised if its cations' strongest Bragg peak is over half a perfect crystal's. Glassy ones have 0.15 to 0.4 of it, and some lie between.", "The hybrid's gaps of these glasses can miss those of real films by about 2 eV either way. Silica's is 9.9 eV against a measured 8.9 (Afanas'ev and Stesmans, 2000), and MgO's barriers on GaN are 2.3 eV for holes and 0.1 for electrons, against a measured 1.2 and 2.8 (Supardan and colleagues, 2019)."], "percent_of_stacks_with_a_gap": 100.0, "channel_gap_ev": 3.137, "values": {"electron_barrier_ev": 0.617, "hole_barrier_ev": 2.132, "insulator_gap_ev": 5.886, "density_g_cm3": 6.029, "optical_permittivity": 3.941}, "standard_errors_of_sampling": {"electron_barrier_ev": 0.122, "hole_barrier_ev": 0.119, "insulator_gap_ev": 0.176, "density_g_cm3": 0.104, "optical_permittivity": 0.071}, "partly_crystallised_but_counted_with_the_rest": {"stacks": "1 of 10", "cells_of_the_glass": "0 of 6"}, "definitions": "The barrier for holes is the channel's valence edge less the insulator's, and that for electrons is the insulator's conduction edge less the channel's. By our own rule, the glass's valence edge passes over one filled level for every 20 anions, which in oxides usually puts it 0.2 to 0.7 eV under the highest, and with nitrogen can put it further. Its conduction edge passes over up to as many empty levels that are spread over fewer than ten atoms.", "run_times": ["r²SCAN and HSE06 on the channel's crystal in our DFT code (8 atoms): 8 s on 16 vCPUs (Intel Xeon).", "melt, quench and vibrations of the glass with PET-MAD, 6 runs (99 atoms): 2,067 to 2,148 s each on 4 vCPUs (AMD EPYC).", "r²SCAN relaxation of the glass in our DFT code, 6 runs (99 atoms): 135 to 538 s each on 16 vCPUs (AMD EPYC, Intel Xeon).", "levels of the glass in our DFT code, once with HSE06 and twice with dielectric-dependent PBE0, 6 runs (99 atoms): 218 to 419 s each on 16 vCPUs (AMD EPYC).", "melt and quench of the insulator on the channel with PET-MAD, 10 runs (273 atoms): 641 to 1,778 s each on 16 vCPUs (AMD EPYC, Intel Xeon).", "r²SCAN relaxation of the stack in our DFT code, 10 runs (369 atoms): 207 to 399 s each on 16 vCPUs (AMD EPYC, Intel Xeon)."]}